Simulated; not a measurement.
{"formula": "CaPd2Zn", "space_group": "R-3m", "property": "electric field gradients and quadrupole couplings", "method": {"name": "r²SCAN", "program": "our DFT code", "known_error": "In our tests on 74 crystals, 83 quadrupole couplings of various elements lay typically 10% from the measured ones, and within 25% four times in five, though small ones can be far off."}, "notes": ["The gradients are for atoms at rest. Vzz is the tensor's principal value of largest size. A coupling is the size of eQVzz/h, for the isotope's tabulated quadrupole moment Q (Stone, IAEA, INDC(NDS)-0833, 2021).", "The gradient at Pd is what is left of large parts that cancel. In our repeats of gradients over 0.3 × 10²¹ V/m² that passed our other checks, our DFT code's and VASP's sizes differed by over a quarter at 3 of 36 sites of Pd and 12 of 55 of Pt."], "caution": "Some of these results are doubtful; see the notes after them.", "structure": {"cell": {"a": 4.372, "c": 14.18}, "sites": [["Ca", "3a", 0, 0, 0], ["Pd", "6c", 0, 0, 0.2052], ["Zn", "3b", 0, 0, 0.5]], "relaxed_in": "r²SCAN", "starting_structure": "a calculated one from the Alexandria database"}, "values": {"sites": {"Ca": {"Vzz_1e21_V_per_m2": -3.65, "asymmetry": 0.0, "isotope": "43Ca", "quadrupole_coupling_size_MHz": 3.6, "highest_NQR_line_MHz": 0.772}, "Pd": {"Vzz_1e21_V_per_m2": 8.29, "asymmetry": 0.0, "isotope": "105Pd", "quadrupole_coupling_size_MHz": 132, "highest_NQR_line_MHz": 39.7}, "Zn": {"Vzz_1e21_V_per_m2": 7.31, "asymmetry": 0.0, "Vzz_axis": "along c", "isotope": "67Zn", "quadrupole_coupling_size_MHz": 21.6, "highest_NQR_line_MHz": 6.47}}}, "ground_state": {"method": "r²SCAN", "program": "our DFT code", "energy_above_hull_meV_per_atom": 80, "magnetic_order": "none"}, "notes_on_the_results": {"notes": ["At Ca and Pd, a coarser mesh of k-points may change the gradient by up to a quarter, or by 0.04 × 10²¹ V/m² where it is small."]}, "run_times": {"this_property": ["Our DFT code, r²SCAN single point with electric field gradients (4 atoms, 16,000 k-points): 28 s on 16 vCPUs (Intel Xeon).", "Our DFT code, r²SCAN single point with electric field gradients (4 atoms, 5,400 k-points): 45 s on 4 vCPUs (Intel Xeon).", "Together these used 10 vCPU-minutes."]}}